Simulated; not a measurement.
{"formula": "LiMgCd6", "space_group": "P-6m2", "property": "electric field gradients and quadrupole couplings", "method": {"name": "r²SCAN", "program": "dft", "known_error": "In our tests on 74 crystals, 83 quadrupole couplings of various elements lay typically 10% from the measured ones, and within 25% four times in five, though small ones can be far off."}, "notes": ["The gradients are for atoms at rest. Vzz is the tensor's principal value of largest size. A coupling is the size of eQVzz/h, for the isotope's tabulated quadrupole moment Q (Stone, IAEA, INDC(NDS)-0833, 2021). A site's number counts its element's sites in the structure's order."], "caution": "Some of these results are doubtful; see the notes after them.", "structure": {"cell": {"a": 6.201, "c": 4.881}, "sites": [["Li", "1a", 0, 0, 0], ["Mg", "1d", "1/3", "2/3", 0.5], ["Cd", "3j", 0.5007, 0.4993, 0], ["Cd", "3k", 0.8373, 0.1627, 0.5]], "relaxed_in": "r²SCAN", "starting_structure": "a calculated one from the Alexandria database"}, "values": {"sites": {"Li": {"Vzz_1e21_V_per_m2": 0.01}, "Mg": {"Vzz_1e21_V_per_m2": -0.04}, "Cd1": {"Vzz_1e21_V_per_m2": -1.55, "asymmetry": 0.33}, "Cd2": {"Vzz_1e21_V_per_m2": 1.2, "asymmetry": 0.22}}}, "ground_state": {"method": "r²SCAN", "program": "dft", "energy_above_hull_meV_per_atom": 0, "magnetic_order": "none"}, "notes_on_the_results": {"notes": ["At Mg, a coarser mesh of k-points changes the gradient by 23%.", "At Li, Cd1 and Cd2, a coarser mesh of k-points may change the gradient by up to a quarter, or by 0.04 × 10²¹ V/m² where it is small.", "At Li the asymmetry comes out as 0.00, and 7Li's coupling and highest NQR line as 0.0097 and 0.0049 MHz. Only Vzz is given as a value, and it shows only that the gradient is near zero, since in a metal so small a one may be mostly the k-mesh's noise.", "At Mg the asymmetry comes out as 0.00, with Vzz along c, and 25Mg's coupling and highest NQR line as 0.179 and 0.054 MHz. Only Vzz is given as a value, and it shows only that the gradient is near zero, since in a metal so small a one may be mostly the k-mesh's noise."]}, "run_times": {"this_property": ["r²SCAN single point with electric field gradients (8 atoms, 2,873 k-points): 19 s on 16 vCPUs (Intel Xeon).", "r²SCAN single point with electric field gradients (8 atoms, 1,300 k-points): 26 s on 4 vCPUs (Intel Xeon).", "Together these used 6.8 vCPU-minutes."]}}